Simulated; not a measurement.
{"formula": "Al2O3", "space_group": "R-3c", "property": "point defect", "of": {"defect": "Al vacancy"}, "method": {"name": "r²SCAN supercell at one k-point, searched from several starting structures in PBEsol, corrected for its size, and set against HSE06's band edges, with the energies of the states that are stable or nearly so from a larger supercell of 190 atoms", "program": "VASP 6.6.1, with our DFT code for the band edges and the permittivity, and pydefect 0.10.1 for the correction", "known_error": "This sort of defect wasn't checked systematically, but donors' levels deeper than 0.1 eV were 0.4 eV from measured ones on average, and anion vacancies' 0.6 eV, and localised holes were up to 0.8 eV too deep; formation energies were 0.5 eV off for Schottky and Frenkel pairs, nearly all in halides, and a like calculation of neutral oxygen vacancies was 0.8 eV off; those tests had no larger supercell."}, "notes": ["Charges from +3 to −3 were calculated, in a supercell of 80 atoms whose images lie 9.5 Å apart. There, at one mean-value k-point, away from Γ, VASP relaxed 54 defect structures with PBEsol, and then, with r²SCAN, the best at each charge that the defect held. A relaxation stops, often at its first step in the second functional, once it is predicted to gain under 4 meV more in the first or 8 meV in the second, and that gain is counted. One that runs out of steps may have up to 50 meV left. The size correction (after Kumagai and Oba) uses a static permittivity of 9.3 to 11.3 by axis.", "At a charge of −1 or above, the vacancy's holes can bond the anions around it in many ways. So further starting structures brought those anions together, or moved one towards the empty site. The most promising new structures, if any, were also relaxed in r²SCAN, and count where it finds them clearly lower. A still lower one isn't ruled out.", "The remaining notes are on the crystal's structure and ground state.", "The gap in r²SCAN is typically 20 to 30% too narrow, by our tests."], "structure": {"cell": {"a": 4.759, "c": 12.995}, "sites": [["Al", "12c", 0, 0, 0.1481], ["O", "18e", 0.3064, 0, 0.25]], "relaxed_in": "r²SCAN", "starting_structure": "a measured one from the Crystallography Open Database"}, "values": {"host_band_gap_eV": 8.09, "stable_charges": [-1, -2, -3], "further_charges_may_be_stable": true, "transition_levels": [{"charges": "-1/-2", "above_valence_band_eV": null, "below_conduction_band_eV": null}, {"charges": "-2/-3", "above_valence_band_eV": 3.39, "below_conduction_band_eV": 4.7, "kind": "hole localised at the defect"}], "formation_energy_with_fermi_level_at_valence_band_top_eV": {"-1": null, "-2": 9.66, "-3": 13.05}, "formation_energy_with_fermi_level_in_mid_gap_eV": 0.91, "growth_for_these_energies": {"favours_the_defect": "most", "chemical_potentials_from_elements_at_0_K_eV": {"Al": -6.62}, "in_equilibrium_with": ["O₂ gas at 1000 K and 1 bar"]}, "opposite_growth": {"chemical_potentials_from_elements_at_0_K_eV": {"Al": 0.0}, "in_equilibrium_with": ["elemental Al"], "adds_to_formation_energy_eV": 6.62}, "unpaired_electrons": {"-1": 2, "-2": 1, "-3": 0}, "capture_of_a_carrier": {"charge_before": -2, "captures": "electron", "zero_phonon_line_eV": 4.7, "relaxation_energy_eV": 1.46, "mean_phonon_energy_meV": 82, "huang_rhys_factor": 17.7, "classical_barrier_to_nonradiative_capture_eV": 1.81, "emission_peak_if_radiative_eV": 3.25, "emission_width_at_300_K_eV": 0.85}}, "ground_state": {"method": "r²SCAN", "program": "our DFT code", "energy_above_hull_meV_per_atom": 0, "magnetic_order": "none"}, "notes_on_the_results": {"notes": ["Aligned by the mean electrostatic potential, HSE06's valence-band top lies 0.89 eV below r²SCAN's, and its conduction-band bottom 0.05 eV above r²SCAN's, whose gap is 7.16 eV with the supercell's settings. Unless it is said below, a deep level stays put while those edges move, so its depth changes by that edge's shift.", "With r²SCAN, VASP also relaxed the states that are stable or nearly so in a larger supercell, of 190 atoms whose images lie 12.7 Å apart, and corrected them likewise. That changed their energies by −0.01 eV at −1, −0.06 eV at −2 with the hole trapped, −0.08 eV at −2 with the hole trapped in another way and −0.20 eV at −3. The results include those changes, while the structures, the relaxation that follows a capture and any other state's energy are the first cell's. Counting from the valence-band top, the first cell alone gave (0/−1) not settled; (−1/−2) unsettled at 1.55 eV; (−2/−3) at 3.53 eV. A still larger cell might move (−2/−3) and the formation energy by up to as much again, either way.", "At the level (−2/−3) the hole is localised on a single O (one with 3 Al neighbours). Its energy is taken from the orbital that it empties, in the distorted cell with that orbital filled, since r²SCAN would spread it out, and moves with the valence-band top from r²SCAN to HSE06. It isn't known whether the defect can turn positive.", "At a charge of −3, its 6 nearest O (at first 1.86 to 1.97 Å away) move about 0.15 Å outwards. At a charge of −1, with two unpaired electrons and 58% of the atoms' spin on three O, its 6 nearest O (at first 1.86 to 1.97 Å away) move about 0.15 Å outwards. At a charge of −2 the defect has the localised hole. 79% of its orbital is on one O, with 11% on another O nearby. The first O's 3 bonds to Al, of 1.76 to 1.83 Å, lengthen by 0.11 Å.", "At a charge of −2 the defect can capture an electron from the conduction-band bottom, which frees 4.70 eV. The atoms then move, by 1.3 amu^½ Å in mass-weighted distance, and give 1.46 eV to phonons, so the emission peaks at 3.25 eV. Of that relaxation, 0.49 eV is the correction for the cell's size, mostly for the ions' polarisation beyond it. The motion and its forces are only those within the cell. By the forces that set off that motion, the phonons' mean energy is 82 meV, and so the Huang–Rhys factor is 18. That makes the band 0.81 eV wide at half its height in the cold, and 0.85 eV at 300 K. The two states' parabolas cross 1.8 eV up, which is the classical barrier to capture without light. Any error in HSE06's gap passes into these energies. Stiff modes rule the phonons' mean energy, so the Huang–Rhys factor is a lower bound. In our tests in GaN, this method's emission peaks were 0.15 to 0.9 eV too low.", "These further numbers aren't settled. States at a charge of +3, +2, +1 and 0 aren't counted, since this method can't put a further, loosely held hole on the same footing as the trapped first one. If they are counted, then by r²SCAN's own states, at +3, +2, +1, 0, −1, −2 and −3, without the trapped one, (+3/+2) lies 0.12 eV above the valence-band top, (+2/+1) lies 1.02 eV above the valence-band top, (+1/0) lies 1.18 eV above the valence-band top and (0/−1) lies 1.70 eV above the valence-band top.", "At a charge of −1 the second hole comes out 1.89 eV less deep than the first, but from plain r²SCAN, which tends to spread such carriers. So that charge may well lie lower, and its energy and levels aren't settled. By this method a hole also traps itself in the perfect crystal, by 0.81 eV, so no more than the rest of its depth binds it to the defect. Whether a charge more positive than −1 is stable isn't known, since that turns on an energy that this method can't give.", "These numbers aren't settled, and are only for information. With the Fermi level at the valence-band top, the formation energy came out at 7.96 eV or less at a charge of 0 and 8.16 eV at −1. A bound isn't a run's energy, but that of the next charge with a weakly bound carrier added. Counted from the valence-band top, the runs put the level (−1/−2) at 1.50 eV.", "O₂ is taken as no richer than at 1000 K and 1 bar, and all else is at 0 K. With the Fermi level less than 3.74 eV below the conduction-band bottom its energy is below zero, so it would form until it had pushed the Fermi level back.", "The size correction reaches 3.0 eV in the first supercell, so the energy at a charge of −3 is less sure. Each charge's spin was chosen at a k-point that splits degenerate levels, and in PBEsol unless another came close there, so a higher one may be the true one. HSE06 often makes so wide a gap too narrow, by a few tenths of an eV or, in the widest, by over 2 eV, so levels may lie further from one edge or both than is given, and one just inside the true gap may be missed. The edges' error also passes into the formation energies of charged states, and of those with a shallow or localised carrier."]}, "run_times": {"this_property": ["Our DFT code, r²SCAN single point (10 atoms, 100 k-points): 6 s on 4 vCPUs (Intel Xeon).", "Our DFT code, HSE06 single point with band energies (10 atoms, 4×4×4 k-mesh, bands at 1 k-point): 9 s on 16 vCPUs (AMD EPYC).", "Our DFT code, r²SCAN single point with band energies (10 atoms, 6×6×6 k-mesh, bands at 4 k-points): 5 s on 4 vCPUs (Intel Xeon).", "Our DFT code, r²SCAN DFPT Γ-point phonons, permittivity and Born charges with their ground state (10 atoms, 100 k-points, further k-points of its own for the field's response): 9 s on 16 vCPUs (AMD EPYC).", "pydefect, finite-size charge corrections, 75 runs: 2 to 3 s each on 4 vCPUs, summing to 2.9 min.", "Its runs, timed or not, include those on the perfect crystal, and any on an element, but not those behind its hull of competing phases."]}}